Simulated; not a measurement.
{"formula": "CaSnS2", "space_group": "P2_1/c", "property": "Bader charges", "method": {"name": "r²SCAN, with Bader's analysis of the density", "program": "our DFT code", "known_error": "In our tests on over 100 crystals, our DFT code's and VASP's mean charges of an element differed by 0.01 e in the median, and by about 0.3 e at most, in perchlorates, where our DFT code's match a calculation with all the electrons."}, "notes": ["Sites are numbered by element in the order of the structure's list, and are given only where an element's atoms differ by 0.05 e or more.", "A Bader charge is not an oxidation state: in a salt it's usually smaller, and in an alloy it also counts how the atoms share the space.", "Our own script averages the atoms' charges, and gives any maximum of the density on a bond between two like atoms of a non-metal or metalloid to those atoms.", "The values leave out spin–orbit coupling."], "structure": {"cell": {"a": 5.816, "b": 11.506, "c": 5.811, "beta": 93.58}, "sites": [["Ca", "4e", 0.0191, 0.1267, 0.2676], ["Sn", "4e", 0.5068, 0.1244, 0.7915], ["S", "4e", 0.0538, 0.1234, 0.7664], ["S", "4e", 0.4802, 0.6474, 0.1575]], "relaxed_in": "r²SCAN", "starting_structure": "a calculated one from the Open Quantum Materials Database"}, "values": {"mean_charges_e": {"Ca": 1.55, "Sn": 1.0, "S": -1.28}, "charges_of_unlike_sites_e": {"S1": -1.36, "S2": -1.2}, "mean_basin_volumes_Å3": {"Ca": 14.1, "Sn": 22.9, "S": 30.0}}, "ground_state": {"method": "r²SCAN", "program": "our DFT code", "energy_above_hull_meV_per_atom": 41, "magnetic_order": "none"}, "notes_on_the_results": {"notes": ["The remaining notes are on the crystal's structure and ground state.", "At its size, the gap in r²SCAN is typically 20 to 40% too narrow, by our tests, and can be under half the real one."]}, "run_times": {"this_property": ["Our DFT code, r²SCAN single point with Bader charges (16 atoms, 100 k-points): 9 s on 16 vCPUs (AMD EPYC)."]}}